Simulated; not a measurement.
{"formula": "Fe3NiRh4", "space_group": "Pmmm", "property": "orbital make-up of the electronic states", "method": {"name": "r²SCAN, with Löwdin's projections of the states", "program": "our DFT code", "known_error": "In our tests on 61 crystals, our DFT code and VASP agreed within 0.05 eV on a centre and 1 point on a share nine times in ten, but another choice of orbitals often changes a share by 10 to 60% of itself, and typically moves a centre by 0.1 eV, or by 0.3 for an early metal's d and 0.7 for a metal's p."}, "notes": ["Our DFT code projects the states on free atoms' orbitals, made orthogonal by Löwdin's method, and our own script averages over energy, so counts and shares are approximate.", "A shell's centre is the mean energy of the middle 80% of its filled states, over all its element's atoms, and its marks are the means around their 10% and 90% points. Its count includes its share of the bonds, so a formally empty shell has one too.", "Energies are from the Fermi level, and states are counted down to −12 eV. A shell may have gaps between its marks, so its centre is a mean and needn't be a level. Weight in a distant band can pull a mark far out, and the centre too.", "Densities of states are of both spins, and are converged to about 5%, except beside narrow peaks and in dips. Those at the Fermi level are averaged over about 0.1 eV, so beside a steep edge they take in its tail.", "The rest of the states lies in shells that aren't named, such as most elements' outer s, or in no orbital, as between the atoms. Most metals' empty p shells aren't projected on, so their neighbours' counts and shares take in part of that weight.", "The remaining notes are on the crystal's structure and ground state.", "r²SCAN puts the magnetic metals Cr, Fe and Co too low in energy beside many of their compounds, so one that has been made can seem unstable, most of all where that element is among its competing phases.", "r²SCAN can give a metal moments that are too large, or that the real one lacks, and can choose the wrong order."], "caution": "The crystal's structure or ground state is in some doubt; see the notes after the results.", "structure": {"cell": {"a": 3.013, "b": 4.191, "c": 8.358}, "sites": [["Fe", "1a", 0, 0, 0], ["Fe", "2r", 0, 0.5, 0.2571], ["Ni", "1c", 0, 0, 0.5], ["Rh", "1f", 0.5, 0.5, 0], ["Rh", "1h", 0.5, 0.5, 0.5], ["Rh", "2s", 0.5, 0, 0.2478]], "relaxed_in": "r²SCAN", "starting_structure": "a calculated one from the Alexandria database"}, "values": {"filled_shells": {"Fe 3d": {"electrons_per_atom": 6.4, "centre_eV": -3.97, "lower_mark_eV": -5.8, "upper_mark_eV": -1.6}, "Ni 3d": {"electrons_per_atom": 8.7, "centre_eV": -2.09, "lower_mark_eV": -4.2, "upper_mark_eV": -0.5}, "Rh 4d": {"electrons_per_atom": 8.4, "centre_eV": -3.09, "lower_mark_eV": -5.4, "upper_mark_eV": -1.2}}, "states_at_the_fermi_level_per_eV_per_atom": 0.63, "mean_states_per_eV_per_atom_in_ranges_from_the_fermi_level": {"−1.5 to 0 eV": 0.93, "−0.3 to 0 eV": 0.49, "0 to 0.3 eV": 0.67, "0 to 1.5 eV": 1.05}, "shares_at_the_fermi_level_percent": {"Fe 3d": 36, "Ni 3d": 29, "Rh 4d": 24, "the rest": 10}, "states_at_the_fermi_level_per_eV_per_atom_of_its_element": {"Fe 3d": 0.6, "Ni 3d": 1.47, "Rh 4d": 0.3}}, "ground_state": {"method": "r²SCAN", "program": "our DFT code", "energy_above_hull_meV_per_atom": 11, "magnetic_order": "ferromagnetic"}, "notes_on_the_results": {"notes": ["Within 1.5 eV of the Fermi level the density of states, per eV and atom and averaged over about 0.1 eV, is highest (1.43) at the lower end of that range. Within 1.5 eV of the Fermi level it is lowest (0.47) at −0.15 eV.", "The remaining notes are on the crystal's structure and ground state.", "The ground state leaves out spin–orbit coupling, which is strong on Rh, and can change or remove the moments, and with them the order and any gap."]}, "run_times": {"this_property": ["Our DFT code, r²SCAN single point with density of states (8 atoms, 540 k-points, 2,816-point k-mesh for the density of states, spin-polarised): 71 s on 16 vCPUs (AMD EPYC)."]}}